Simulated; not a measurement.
{"formula": "HfNbSi", "space_group": "Pnma", "property": "plasma frequency and Fermi velocity", "method": {"name": "r²SCAN", "program": "The DFT code and BoltzTraP2 26.3.1", "known_error": "In our tests on 28 metals, its plasma frequencies missed the measured ones by 13% in the median and were mostly too high, most of all in the magnets Fe and FeSn, at 1.7 and 2.6 times the measured."}, "notes": ["BoltzTraP2 interpolated the bands from 430 irreducible k-points. The sums over the Fermi surface are at 300 K, without spin–orbit coupling. The plasma frequency is Drude's, unscreened. All electrons are taken to have one mean free path λ, which isn't calculated. Correlations that make electrons heavier are left out."], "values": {"plasma_frequency_eV": 3.18, "rms_fermi_velocity_1e5_m_per_s": 3.58, "resistivity_times_mean_free_path_1e-16_ohm_m2": 18.8, "lowest_plasma_frequency_eV": 2.81, "highest_plasma_frequency_eV": 3.8, "resistivity_times_mean_free_path_along_best_axis_1e-16_ohm_m2": 13.3, "resistivity_times_mean_free_path_along_worst_axis_1e-16_ohm_m2": 23.8}, "structure": {"cell": {"a": 6.965, "b": 3.606, "c": 8.429}, "sites": [["Hf", "4c", 0.0455, 0.25, 0.1658], ["Nb", "4c", 0.1317, 0.25, 0.5592], ["Si", "4c", 0.2513, 0.25, 0.8598]], "relaxed_in": "r²SCAN", "starting_structure": "a calculated one from the Open Quantum Materials Database"}, "ground_state": {"method": "r²SCAN", "program": "dft", "energy_above_hull_meV_per_atom": 0, "magnetic_order": "none"}, "notes_on_the_results": {"notes": ["The plasma frequency is 3.80 eV along b, 2.83 along c and 2.81 along a, with a root mean square of 3.18. On their own k-mesh, these sums have 0.53 states per eV and atom at the Fermi level.", "The resistivity times λ is 13.3 × 10⁻¹⁶ Ω m² along b, 23.5 along a and 23.8 along c, with a harmonic mean of 18.8."]}, "run_times": {"this_property": ["r²SCAN single point with band energies, 5 runs (12 atoms, 216 k-points): from 9 s (bands at 75 k-points) to 24 s (bands at 430 k-points) on 16 vCPUs (AMD EPYC), summing to 92 s.", "BoltzTraP2, band interpolation and Boltzmann transport, 3 runs (12 atoms, 7 bands): from 3 s (75 irreducible k-points) to 4 s (430 irreducible k-points) on 4 vCPUs (AMD EPYC), summing to 10 s.", "Together these used 25 vCPU-minutes."]}}